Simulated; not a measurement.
{"what": "The least recoil energy that knocks Ag off a surface, as in sputtering and in the ion step of plasma atomic layer etching", "surface": "bare Ag(100)", "kick": "It's given to the Ag atom, along the outward normal.", "series": "Other records change the material, its ending, the modifier, its coverage, the kicked atoms or the angle.", "method": "Born–Oppenheimer molecular dynamics in plane-wave PAW DFT, with r²SCAN in VASP, a cutoff of 400 eV and no dipole correction. It has a shifted 2×2 mesh, Gaussian smearing of 0.2 eV, whose free energy it follows, and the PAW file Ag.", "search": "The kicked atoms are given one common velocity, and the rest start still, at 0 K. Velocity Verlet moves them on VASP's forces, with no thermostat and a time step that keeps each move under about 0.1 Å. As bonds stretch, the electrons are solved again from spin-polarised starts, and a lower state is taken. A trial near the threshold then goes back to about where that state became the lower. The energy that it still gains is added to the outward motion of the kicked atoms and their ligands. A trial ends once the leading atom has turned back, or has come clear, with whatever it carries, by 2.5 Å more than the covalent radii's sum and at least 4 Å, or by 0.8 Å less once it's over the whole slab and pulled by under 0.2 eV/Å. One that does neither in 1.6 ps or 700 steps, or that nears the slab's next image, counts as not leaving. One that is clear counts as leaving if it has energy to spare. That is its kinetic energy along the normal, less the binding that remains and the numerical drift of the total energy, of which a hot molecule, or one with atoms that weren't kicked, is charged only its rise's share. The binding comes from the slab and the fragment calculated apart, each neutral and as it stands. Kicks are tried until one that takes it off and one that doesn't lie within 6%. That assumes that a stronger kick never does less, which can fail where the atom runs into others or can take them with it. Where that seemed likely, a weaker kick was tried too.", "limits": "This is one site and one direction, and counts only the first flight. What leaves is taken to be neutral, and the electrons stay in their lowest state that was found. Their total spin is free to change, which a real flight may be too quick for, and would then cost more. There are no vibrations, which would spread the threshold, and no spin–orbit coupling, which would lower it for a heavy open-shell atom. It isn't the ion energy at which sputtering begins, since an ion passes on only part of its energy, and that has to be turned outwards.", "check_against_measurements": "Three thresholds in r²SCAN were checked against electron-beam damage. A threshold's largest part is the energy to free an atom, which was checked by 24 elements' cohesive energies, without zero-point or spin–orbit terms. In r²SCAN those are a mean of 0.36 eV (6%) off, and the differences between elements 0.51 eV (25%), of which 94% have the right sign. The three thresholds meet the marks that were set beforehand, but those differences miss theirs, of 20%, so a comparison between elemental solids is rough. Ag's own cohesive energy is 2.88 eV, 2.4% under the measured one (Kittel, 2005).", "slab": "Ag₈₀, over 133 Å². The slab was cut from the bulk crystal, with 5 atomic layers. The lowest 2 are held at the bulk's places. Its lattice is r²SCAN+rVV10's, from our DFT code. Its free atoms were relaxed in r²SCAN in VASP, to a largest force of 0.02 eV/Å. The relaxation was local, and in this one cell, so it can miss a reconstruction of the real face.", "threshold_in_r²SCAN": {"eV": 3.68, "between_eV": [3.584, 3.781], "found": "where the spare energy vanishes, by interpolation", "the_Ag_leaves_just_above_it_as": "Ag", "ratio_to_the_frozen_removal_energy": 1.09}, "the_kicked_atoms": {"about": "In r²SCAN, before the kick. Bonds are judged by distance, up to 1.25 times the covalent radii's sum, but none is counted between a compound's cations, and only one for an H on a non-metal. Bader's charges scatter by about 0.1 e between like atoms.", "kicked_mass_Da": 107.9, "depth_of_the_Ag_under_the_highest_atom_Å": 0.0, "bonds_to_the_rest_Å": {"Ag–Ag": [2.86, 2.86, 2.87, 2.87, 2.88, 2.88, 2.88, 2.88]}, "Bader_charges_e": {"the_kicked_Ag": -0.02, "mean_of_the_atoms_that_hold_it": {"Ag": 0.0}}}, "frozen_removal_energy": {"about": "The energy to take the kicked atoms far away with every atom frozen, theirs and the slab's, as single points on the r²SCAN structure. The slab and the free atoms are each neutral, and each the lowest that a few starting spins led to. The other methods start from r²SCAN's electronic states, and only rVV10 has long-range dispersion. Nothing relaxes, so it's more than a desorption energy.", "eV": {"r²SCAN": 3.38, "r²SCAN+rVV10": 3.71, "PBEsol": 3.68, "RPBE": 2.27}, "the_methods": "agree that it costs energy", "spread_eV": 1.44, "spread_%_of_r²SCAN's": 42.6, "moments_in_r²SCAN_μB": {"free Ag": 1, "the slab that is left": 0.02}}, "trials_in_r²SCAN": [{"kick_eV": 3.584, "outcome": "Ag comes clear, but would fall back", "after_fs": 353, "steps_calculated": 96, "highest_rise_Å": 4.18, "kinetic_energy_along_the_normal_eV": 0.07, "binding_that_remains_eV": 0.13, "spare_eV": -0.1, "gained_by_changes_of_spin_state_eV": 0.04, "drift_of_the_total_energy_%_of_the_kick": 1.0}, {"kick_eV": 3.781, "outcome": "Ag leaves", "after_fs": 288, "steps_calculated": 70, "highest_rise_Å": 4.21, "kinetic_energy_along_the_normal_eV": 0.28, "binding_that_remains_eV": 0.14, "spare_eV": 0.11, "gained_by_changes_of_spin_state_eV": 0.05, "drift_of_the_total_energy_%_of_the_kick": 1.0}, {"kick_eV": 5.028, "outcome": "Ag leaves", "after_fs": 191, "steps_calculated": 49, "highest_rise_Å": 4.27, "kinetic_energy_along_the_normal_eV": 1.63, "binding_that_remains_eV": 0.12, "spare_eV": 1.47, "gained_by_changes_of_spin_state_eV": 0.03, "drift_of_the_total_energy_%_of_the_kick": 0.8}], "the_slowest_flight_that_left": {"about": "In r²SCAN, after the kick of 3.781 eV. The rise, the kinetic energy and the pull are along the normal, for the centre of mass of the kicked atoms with any ligands that hung on them, less any that have broken away. Their moment is that within the PAW spheres, which hold only part of it.", "columns": ["fs", "rise_Å", "kinetic_energy_eV", "the_cell's_potential_energy_eV", "pull_back_eV_per_Å", "moment_μB"], "rows": [[22.18, 0.57, 3.44, 0.34, 0.93, 0.0], [40.82, 1.01, 2.98, 0.79, 1.11, 0.0], [65.33, 1.55, 2.36, 1.39, 1.19, 0.0], [93.27, 2.08, 1.74, 1.98, 1.13, 0.0], [120.41, 2.52, 1.27, 2.44, 0.99, 0.0], [156.38, 3.01, 0.83, 2.89, 0.81, 0.0], [204.38, 3.52, 0.48, 3.28, 0.61, 0.0], [264.38, 4.03, 0.33, 3.45, 0.26, 0.29]], "hardest_pull_eV_per_Å": 1.19, "at_a_rise_of_Å": 1.55, "as_Ag_comes_clear": {"angle_from_the_normal_deg": 0, "kinetic_energy_of_its_sideways_motion_eV": 0.0, "kinetic_energy_of_the_slab_eV": 0.07, "largest_move_of_an_atom_of_the_slab_Å": 0.21}}, "least_energy_of_a_particle_that_could_give_the_kick": {"about": "By the kinematics of one elastic head-on collision, from the r²SCAN threshold. They hold only for one direct hit from behind the atom, as by an electron that has crossed a thin foil, and aren't thresholds for a plasma's ions.", "an_ion_eV": {"He": 26.6, "Ne": 6.92, "Ar": 4.66, "Kr": 3.74, "Xe": 3.71}, "an_electron_keV": 157.0}, "tests_of_the_method": {"The frozen removal energy in r²SCAN on a Γ-centred 3×3 mesh": {"eV": 3.35, "difference_eV": -0.03, "difference_%": -0.8}}, "structure": {"about": "In Å, with atoms counted from 0.", "cell": [[11.53, 0.0, 0.0], [0.0, 11.53, 0.0], [0.0, 0.0, 22.1]], "symbols": ["Ag", "Ag", "Ag", "Ag", "Ag", "Ag", "Ag", "Ag", "Ag", "Ag", "Ag", "Ag", "Ag", "Ag", "Ag", "Ag", "Ag", "Ag", "Ag", "Ag", "Ag", "Ag", "Ag", "Ag", "Ag", "Ag", "Ag", "Ag", "Ag", "Ag", "Ag", "Ag", "Ag", "Ag", "Ag", "Ag", "Ag", "Ag", "Ag", "Ag", "Ag", "Ag", "Ag", "Ag", "Ag", "Ag", "Ag", "Ag", "Ag", "Ag", "Ag", "Ag", "Ag", "Ag", "Ag", "Ag", "Ag", "Ag", "Ag", "Ag", "Ag", "Ag", "Ag", "Ag", "Ag", "Ag", "Ag", "Ag", "Ag", "Ag", "Ag", "Ag", "Ag", "Ag", "Ag", "Ag", "Ag", "Ag", "Ag", "Ag"], "positions": [[1.441, 1.441, 2.0], [1.441, 4.324, 2.0], [1.441, 7.206, 2.0], [1.441, 10.089, 2.0], [4.324, 1.441, 2.0], [4.324, 4.324, 2.0], [4.324, 7.206, 2.0], [4.324, 10.089, 2.0], [7.206, 1.441, 2.0], [7.206, 4.324, 2.0], [7.206, 7.206, 2.0], [7.206, 10.089, 2.0], [10.089, 1.441, 2.0], [10.089, 4.324, 2.0], [10.089, 7.206, 2.0], [10.089, 10.089, 2.0], [2.883, 2.883, 4.038], [2.883, 5.765, 4.038], [2.883, 8.648, 4.038], [2.883, 0.0, 4.038], [5.765, 2.883, 4.038], [5.765, 5.765, 4.038], [5.765, 8.648, 4.038], [5.765, 0.0, 4.038], [8.648, 2.883, 4.038], [8.648, 5.765, 4.038], [8.648, 8.648, 4.038], [8.648, 0.0, 4.038], [0.0, 2.883, 4.038], [0.0, 5.765, 4.038], [0.0, 8.648, 4.038], [0.0, 0.0, 4.038], [4.324, 4.323, 6.108], [4.323, 7.206, 6.108], [4.324, 10.088, 6.108], [4.323, 1.44, 6.109], [7.207, 4.323, 6.109], [7.207, 7.205, 6.109], [7.207, 10.088, 6.109], [7.207, 1.442, 6.109], [10.089, 4.326, 6.109], [10.089, 7.207, 6.109], [10.089, 10.09, 6.109], [10.088, 1.444, 6.109], [1.441, 4.324, 6.108], [1.441, 7.206, 6.108], [1.44, 10.089, 6.109], [1.441, 1.442, 6.109], [5.766, 5.762, 8.183], [5.766, 8.644, 8.183], [5.765, -0.002, 8.184], [5.766, 2.88, 8.184], [8.649, 5.766, 8.184], [8.648, 8.648, 8.185], [8.647, 0.001, 8.184], [8.648, 2.884, 8.185], [0.0, 5.768, 8.184], [0.0, 8.65, 8.183], [0.0, 0.003, 8.183], [-0.001, 2.885, 8.185], [2.883, 5.764, 8.183], [2.883, 8.646, 8.184], [2.882, -0.002, 8.184], [2.882, 2.881, 8.184], [7.206, 7.206, 10.197], [7.208, 10.087, 10.197], [7.206, 1.439, 10.196], [7.208, 4.324, 10.195], [10.089, 7.209, 10.196], [10.089, 10.091, 10.196], [10.088, 1.442, 10.196], [10.089, 4.326, 10.195], [1.441, 7.208, 10.197], [1.44, 10.09, 10.197], [1.44, 1.442, 10.196], [1.442, 4.326, 10.196], [4.325, 7.204, 10.197], [4.325, 10.085, 10.196], [4.323, 1.438, 10.196], [4.324, 4.322, 10.196]], "held_atoms": [0, 1, 2, 3, 4, 5, 6, 7, 8, 9, 10, 11, 12, 13, 14, 15, 16, 17, 18, 19, 20, 21, 22, 23, 24, 25, 26, 27, 28, 29, 30, 31], "kicked_atoms": [64], "direction_of_the_kick": [0, 0, 1], "moves_of_over_0.2_Å_by_the_end_of_the_trial_at_3.781_eV": {"Ag 64": [0.0, 0.0, 4.21], "Ag 65": [0.0, -0.16, 0.13], "Ag 67": [0.0, 0.16, 0.14], "Ag 68": [-0.16, 0.0, 0.13], "Ag 76": [0.16, 0.0, 0.13]}}, "run_times": ["r²SCAN relaxation in VASP (80 atoms): 2,147 s on 32 vCPUs (Intel Xeon).", "single point in VASP (r²SCAN), 7 runs (79 to 80 atoms): 364 to 1,201 s each on 32 vCPUs (AMD EPYC, Intel Xeon).", "single points of a free atom or molecule in VASP, in several spin states (r²SCAN) (1 atoms): 65 s on 16 vCPUs (AMD EPYC).", "a leg of a r²SCAN trajectory in VASP, 13 runs (80 atoms): 2,789 to 13,003 s each on 32 vCPUs (AMD EPYC, Intel Xeon).", "single points in VASP (r²SCAN, r²SCAN+rVV10, PBEsol, RPBE), 2 runs (79 to 80 atoms): 425 to 900 s each on 32 vCPUs (AMD EPYC, Intel Xeon).", "single points of a free atom or molecule in VASP, in several spin states (r²SCAN, r²SCAN+rVV10, PBEsol, RPBE) (1 atoms): 115 s on 16 vCPUs (AMD EPYC).", "r²SCAN single point in VASP, with Bader's charges by critic2 (80 atoms): 309 s on 32 vCPUs (AMD EPYC)."]}